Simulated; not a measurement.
{"formula": "Sr2GaAlS5", "space_group": "Cmc2_1", "property": "Pockels effect", "method": {"name": "r²SCAN perturbation theory for χ⁽²⁾, the Raman tensors, the Born charges and the vibrations at Γ, in a clamped cell at 0 K and at low optical frequency", "program": "The DFT code, with our own scripts for combining those by Veithen, Gonze and Ghosez's formula", "known_error": "In our tests on ten bulk crystals with gaps over 1.5 eV in r²SCAN, a main entry was typically 16% from the measured one and 0.6 to 1.3 times it, but three or four times off against films of AlN and GaN, and other entries were rougher."}, "notes": ["r is in Voigt's notation, with x, y and z along a, b and c. Symmetry gives the entries that aren't listed, and all change sign in the inverted crystal.", "Each largest value is over all polarisations of the light and directions of the field. The field's sense, which isn't given, is the one that makes r positive, and its parts' signs follow that.", "A field E changes the refractive index n by −n³rE/2.", "The remaining notes are on the crystal's structure and ground state.", "The gap in r²SCAN is typically 20 to 30% too narrow, by our tests."], "values": {"largest_r_pm_per_V": 1.38, "largest_n3r_pm_per_V": 16.9, "largest_n3r_over_the_permittivity_along_the_field_pm_per_V": 1.26, "of_the_largest_r": {"light_polarised": "at θ = 64° from z and φ = 0° from x", "field": "at θ = 33° from z and φ = 0° from x", "electrons_part_pm_per_V": 0.92, "ions_part_pm_per_V": 0.46, "clamped_permittivity_along_the_field": 14.0, "vibrations_that_give_most": [{"frequency_cm-1": 351, "part_pm_per_V": -0.33, "kinetic_energy": "45% on S, 36% on Al and 18% on Ga"}]}, "of_the_largest_n3r_over_the_permittivity": {"light_polarised": "along a", "field": "along c", "refractive_index": 2.308, "r_pm_per_V": 1.35, "electrons_part_pm_per_V": 0.76, "ions_part_pm_per_V": 0.58, "clamped_permittivity_along_the_field": 13.2, "vibrations_that_give_most": [{"frequency_cm-1": 60, "part_pm_per_V": 0.43, "kinetic_energy": "46% on Sr, 36% on S and 14% on Ga"}, {"frequency_cm-1": 351, "part_pm_per_V": -0.36, "kinetic_energy": "45% on S, 36% on Al and 18% on Ga"}]}, "r_pm_per_V": {"r13": 1.35, "r51": 0.96, "r42": -0.89, "r23": 0.39, "r33": 0.36}, "electrons_parts_pm_per_V": {"r13": 0.76, "r51": 0.79, "r42": -0.11, "r23": -0.11, "r33": 0.39}, "ions_parts_pm_per_V": {"r13": 0.58, "r51": 0.17, "r42": -0.78, "r23": 0.5, "r33": -0.03}, "refractive_indices_for_light_polarised": {"along a": 2.308, "along b": 2.227, "along c": 2.273}}, "structure": {"cell": {"a": 3.729, "b": 17.856, "c": 12.011}, "sites": [["Sr", "4a", 0, 0.1155, 0], ["Sr", "4a", 0, 0.1249, 0.3768], ["Ga", "4a", 0, 0.4378, 0.232], ["Al", "4a", 0, 0.2247, 0.6558], ["S", "4a", 0, 0.045, 0.6249], ["S", "4a", 0, 0.2848, 0.0244], ["S", "4a", 0, 0.3125, 0.2875], ["S", "4a", 0, 0.3494, 0.6849], ["S", "4a", 0, 0.4955, 0.3961]], "relaxed_in": "r²SCAN", "starting_structure": "a calculated one from the Alexandria database"}, "ground_state": {"method": "r²SCAN", "program": "dft", "energy_above_hull_meV_per_atom": 82, "magnetic_order": "none"}, "notes_on_the_results": {"notes": ["The electrons' response keeps r²SCAN's own gap, which is about 2.5 eV on its k-mesh, though a mesh can miss the band edges. The cell is clamped, as above its acoustic resonances, so the part that a piezoelectric strain adds is left out.", "The product n³r is largest for about the same light and field as r."]}, "run_times": {"this_property": ["r²SCAN DFPT Raman tensors and χ⁽²⁾ with their ground state (18 atoms, 24 k-points, 192-point k-mesh for the density and further k-points of its own for the field's response): 2.8 min on 16 vCPUs (AMD EPYC).", "r²SCAN DFPT Γ-point phonons, permittivity and Born charges with their ground state (18 atoms, 81 k-points, further k-points of its own for the field's response): 2.0 min on 16 vCPUs (Intel Xeon).", "Together these used 77 vCPU-minutes."]}}